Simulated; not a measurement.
{"formula": "Rb6Mn2CrCl12", "space_group": "I4/mmm", "property": "orbital make-up of the electronic states", "method": {"name": "r²SCAN+U+rVV10 (U = 1.7 eV on Mn and 1 eV on Cr), with Löwdin's projections of the states", "program": "our DFT code", "known_error": "In our tests on eleven compounds of Cr to Ni, VASP's U, which acts on other orbitals than our DFT code's, gave the d states 1 to 9 points more of the valence edge, in one made the lowest empty state another band's, and moved the d states' centre up by up to 0.4 eV and the anion's p down by up to 0.6 in the five where those were compared, while another choice of orbitals often changes a share by 10 to 60% of itself."}, "notes": ["Our DFT code projects the states on free atoms' orbitals, made orthogonal by Löwdin's method, and our own script averages over energy, so counts and shares are approximate.", "A shell's centre is the mean energy of the middle 80% of its filled states, over all its element's atoms, and its marks are the means around their 10% and 90% points. Its count includes its share of the bonds, so a formally empty shell has one too.", "Energies are from the Fermi level, and states are counted down to −12 eV, or −17 for Rb 4p, Cr 3d and Cl 3p. A shell may have gaps between its marks, so its centre is a mean and needn't be a level. Weight in a distant band can pull a mark far out, and the centre too.", "The U lowers the filled states of the shell that it acts on and raises the empty ones, so these figures depend on its size.", "Densities of states are of both spins, and are converged to about 5%, except beside narrow peaks and in dips. Those at the Fermi level are averaged over about 0.1 eV, so beside a steep edge they take in its tail.", "The empty d shell of Rb isn't projected on, though those of Ca, Sr and Ba are. So the other atoms' figures take in part of that weight, and can read up to about a fifth higher than they would beside one of those three.", "The rest of the states lies in shells that aren't named, such as most elements' outer s, or in no orbital, as between the atoms. Most metals' empty p shells aren't projected on, so their neighbours' counts and shares take in part of that weight.", "These states are calculated without spin–orbit coupling, which would split Rb 4p.", "The remaining notes are on the crystal's structure and ground state.", "r²SCAN+U+rVV10 can choose the wrong magnetic order, or give one to a crystal that really has none."], "caution": "The crystal's structure or ground state is in some doubt; see the notes after the results.", "structure": {"cell": {"a": 5.008, "c": 48.024}, "sites": [["Rb", "4e", 0, 0, 0.1184], ["Rb", "4e", 0, 0, 0.2137], ["Rb", "4e", 0, 0, 0.454], ["Mn", "4e", 0, 0, 0.3339], ["Cr", "2a", 0, 0, 0], ["Cl", "4c", 0, 0.5, 0], ["Cl", "4e", 0, 0, 0.0509], ["Cl", "4e", 0, 0, 0.281], ["Cl", "4e", 0, 0, 0.3867], ["Cl", "8g", 0, 0.5, 0.1661]], "relaxed_in": "r²SCAN+U+rVV10 (U = 1.7 eV on Mn and 1 eV on Cr)", "starting_structure": "a calculated one from the Materials Project"}, "values": {"filled_shells": {"Rb 4p": {"electrons_per_atom": 6.0, "centre_eV": -11.91, "lower_mark_eV": -12.0, "upper_mark_eV": -11.8}, "Mn 3d": {"electrons_per_atom": 5.2, "centre_eV": -5.36, "lower_mark_eV": -6.6, "upper_mark_eV": -3.4}, "Cr 3d": {"electrons_per_atom": 4.6, "centre_eV": -2.91, "lower_mark_eV": -5.6, "upper_mark_eV": -1.0}, "Cl 3p": {"electrons_per_atom": 5.7, "centre_eV": -4.57, "lower_mark_eV": -6.3, "upper_mark_eV": -3.6}}, "states_at_the_fermi_level_per_eV_per_atom": 0.036, "mean_states_per_eV_per_atom_in_ranges_from_the_fermi_level": {"−1.5 to 0 eV": 0.03, "−0.3 to 0 eV": 0.033, "0 to 0.3 eV": 0.041, "0 to 1.5 eV": 0.033}, "shares_at_the_fermi_level_percent": {"Cr 3d": 70, "Cl 3p": 22, "the rest": 8}, "states_at_the_fermi_level_per_eV_per_atom_of_its_element": {"Mn 3d": 0.0, "Cr 3d": 0.52, "Cl 3p": 0.014}}, "ground_state": {"method": "r²SCAN+U+rVV10", "program": "our DFT code", "energy_above_hull_meV_per_atom": 7, "magnetic_order": "ferromagnetic", "kind_of_order_is_decided_in_this_method": false}, "notes_on_the_results": {"notes": ["Within 1.5 eV of the Fermi level the density of states, per eV and atom and averaged over about 0.1 eV, is highest (0.11) at +0.60 eV. It stays above half of that from +0.38 to +0.72 eV. Unaveraged, it is under 0.002, as in a gap or a very light band, from about +0.77 to +1.42 eV.", "The remaining notes are on the crystal's structure and ground state.", "The magnetic order is undecided, since the lowest states are too close to rank with confidence.", "The gap depends on the order: in r²SCAN+U+rVV10 and on the same k-points, another state, with opposed spins and no net moment, has a gap of 1.20 eV.", "The Cr ions lie on a symmetry axis and, by a rough count from the net moment, may have their d level partly filled, and no run started from a Jahn–Teller distortion that alternates from ion to ion. So r²SCAN+U+rVV10 could have missed a gap that needs such a distortion, or an order of the orbitals or charges.", "The electrons with a U may settle in several states, and this is the lowest that a search found in this cell.", "The ground state's Fermi level lies about 0.8 eV below a gap of about 0.6 eV, with 1 hole between them for every 21 atoms.", "The crystal comes out as a metal with its U, which suits insulators: a U favours moments, and an order of charges or orbitals that would open a gap can be missed."]}, "run_times": {"this_property": ["Our DFT code, r²SCAN+U+rVV10 single point with density of states (21 atoms, 7×7×7 k-mesh, 13×13×13 k-mesh for the density of states, spin-polarised): 3.2 min on 16 vCPUs (AMD EPYC)."]}}